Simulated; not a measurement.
{"formula": "ZnC2O4·2H2O", "space_group": "C2/c", "property": "spin–orbit splittings at the band edges", "method": {"name": "r²SCAN with spin–orbit coupling", "program": "dft", "known_error": "In our tests on 11 semiconductors with no atom heavier than tellurium, r²SCAN's split-off energies were typically 5% under the measured ones (in Carrier and Wei, arXiv:cond-mat/0403409), while its gaps are usually too narrow, and its spin splittings have had only one test against measurement (Sakano et al., arXiv:1205.3005)."}, "notes": ["The bands, and so the gap, were made self-consistent with spin–orbit coupling, with no atom moved.", "The crystal has an inversion, which with time reversal keeps every level twofold, so no band's spins are split.", "Coordinates of k are in the reciprocal axes of the conventional cell.", "The remaining notes are on the crystal's structure and ground state.", "The gap in r²SCAN+rVV10 is typically 20 to 30% too narrow, by our tests."], "caution": "The crystal's structure or ground state is in some doubt; see the notes after the results.", "values": {"r²SCAN_gap_without_the_coupling_eV": 3.53, "r²SCAN_gap_with_the_coupling_eV": 3.53, "valence_top_at": "near k = (0.58, 0, 0.13)", "conduction_bottom_at": "Γ", "valence_spin_splitting_meV": 0, "valence_spin_splitting_coefficient_α_eV_Å": 0, "conduction_spin_splitting_meV": 0, "conduction_spin_splitting_coefficient_α_eV_Å": 0}, "structure": {"cell": {"a": 11.032, "b": 5.413, "c": 9.4, "beta": 124.39}, "sites": [["Zn", "4e", 0, 0.0595, 0.25], ["H", "8f", 0.1687, 0.1533, 0.1446], ["H", "8f", 0.2309, 0.378, 0.6525], ["C", "8f", 0.0511, 0.4388, 0.8502], ["O", "8f", 0.0886, 0.2325, 0.9233], ["O", "8f", 0.0884, 0.3548, 0.4242], ["O", "8f", 0.1854, 0.052, 0.2404]], "relaxed_in": "r²SCAN+rVV10", "starting_structure": "a measured one from the Crystallography Open Database"}, "ground_state": {"method": "r²SCAN+rVV10", "program": "dft", "energy_above_hull_meV_per_atom": 36, "magnetic_order": "none"}, "notes_on_the_results": {"notes": ["Without the coupling, neither edge is a threefold level that lies clear of the other bands, so no split-off energy is given.", "The remaining notes are on the crystal's structure and ground state.", "Its volume ends 7% smaller and its cell's a ends 6% shorter than in the measured structure from which it began. The calculation leaves out thermal and zero-point expansion."]}, "run_times": {"this_property": ["r²SCAN single point (26 atoms, 48 k-points): 14 s on 4 vCPUs (AMD EPYC).", "r²SCAN single point (26 atoms, 196 k-points): 7 s on 16 vCPUs (AMD EPYC).", "r²SCAN single point with band energies (26 atoms, 48 k-points, bands at 88 k-points): 10 s on 16 vCPUs (AMD EPYC).", "r²SCAN single point with band energies (26 atoms, 48 k-points, bands at 15 k-points): 15 s on 4 vCPUs (AMD EPYC).", "r²SCAN+SOC single point with band energies (26 atoms, 48 k-points, with a search for the band edges over many further k-points): 15 s on 16 vCPUs (AMD EPYC).", "Together these used 10 vCPU-minutes."]}}